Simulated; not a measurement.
{"formula": "YPt6Sb", "space_group": "P4/mmm", "property": "Mössbauer parameters", "of": {"nucleus": "121Sb"}, "method": {"name": "r²SCAN", "program": "dft", "known_error": "In our tests its isomer shifts missed 16 measured ones by 0.5 mm/s on average, and its quadrupole couplings missed 83 measured ones of various elements, three of them Sb's, by 10% in the median."}, "notes": ["The parameters are for atoms at rest. Velocities are for the γ ray of 37.13 keV. The coupling is eQVzz, for the ground level's tabulated quadrupole moment Q of −543 mb (Stone, IAEA, INDC(NDS)-0833, 2021).", "The isomer shift is against InSb, from the density at the nucleus by a straight line that is fitted to the measured shifts of 16 sites. In our tests that line put InSb itself at +0.47 mm/s, and not at zero. How well it ranks similar crystals hasn't been tested.", "Spin–orbit coupling is left out, which can move the gradients at and beside Pt and Sb. In our tests it moved some heavy elements' by next to nothing, and Bi's in Bi₂Se₃ by over half."], "caution": "Some of these results are doubtful; see the notes after them.", "values": {"sites": {"Sb": {"isomer_shift_mm_per_s": 0.66, "quadrupole_coupling_mm_per_s": -0.12, "Vzz_1e21_V_per_m2": 0.28, "asymmetry": 0, "Vzz_axis": "along c"}}}, "structure": {"cell": {"a": 4.066, "c": 8.167}, "sites": [["Y", "1a", 0, 0, 0], ["Pt", "1c", 0.5, 0.5, 0], ["Pt", "1d", 0.5, 0.5, 0.5], ["Pt", "4i", 0, 0.5, 0.255], ["Sb", "1b", 0, 0, 0.5]], "relaxed_in": "r²SCAN", "starting_structure": "a calculated one from the Alexandria database"}, "ground_state": {"method": "r²SCAN", "program": "dft", "energy_above_hull_meV_per_atom": 67, "magnetic_order": "none"}, "notes_on_the_results": {"notes": ["At Sb, a coarser mesh of k-points changes the quadrupole coupling by 0.01 mm/s.", "By Löwdin's projections, Sb's valence shell holds 1.66 s and 3.07 p electrons, of which the p orbital along the axis of Vzz holds 1.02 electrons, and the two across it 1.03 each on average. These counts move charge from anions to cations, so they compare only between sites with like neighbours, and to about 0.03 electron. In our tests an imbalance of under 0.2 electron followed the gradient poorly. In a few test crystals an s electron was worth about −19 mm/s of shift, and a p electron +1."]}, "run_times": {"this_property": ["r²SCAN single point with electric field gradients (8 atoms, 2,744 k-points): 14 s on 16 vCPUs (AMD EPYC).", "r²SCAN single point with electric field gradients (8 atoms, 1,352 k-points): 23 s on 4 vCPUs (AMD EPYC).", "r²SCAN single point (8 atoms, 648 k-points): 19 s on 4 vCPUs (AMD EPYC).", "Together these used 6.5 vCPU-minutes."]}}